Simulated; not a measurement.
{"formula": "RbNaBi2O4", "space_group": "C2", "property": "effective masses", "method": {"name": "r²SCAN without spin–orbit coupling or phonons, as the bare bands' conductivity masses, averaged over each edge's carriers at 300 K", "program": "The DFT code and BoltzTraP2 26.3.1", "known_error": "In our tests against HSE06 with spin–orbit coupling, r²SCAN's mean masses were 8% off for the electrons of 12 semiconductors and 13% off for the holes of nine, which were mostly too light."}, "notes": ["A carrier's mass is the harmonic mean over directions.", "The distance to the next band is the least at one k-point, among the states within 0.1 eV of the edge.", "Spin–orbit coupling on its heavy atoms can change the masses markedly.", "Coordinates of k are in the reciprocal axes of the conventional cell.", "The remaining notes are on the crystal's structure and ground state.", "With spin–orbit coupling a gap in r²SCAN is usually too narrow, so it needn't be nearer the real one than the gap without."], "values": {"electron_mass_mₑ": 0.66, "electron_masses_by_direction_mₑ": {"along b": 0.54, "at 8° from [10−1]": 0.56, "at 11° from [101]": 1.1}, "electron_density_of_states_mass_mₑ": 1.0, "effective_density_of_conduction_states_at_300_K_per_cm3": 2.6e+19, "conduction_bottom_at": "near k = (0.12, 1, 0.07)", "distance_to_the_next_conduction_band_eV": 1.1, "hole_mass_mₑ": 2.0, "hole_masses_by_direction_mₑ": {"at 10° from c": 0.92, "along b": 3.3, "at 10° from the normal to the bc plane": 7.2}, "hole_density_of_states_mass_mₑ": 2.7, "effective_density_of_valence_states_at_300_K_per_cm3": 1.1e+20, "valence_top_at": "zone-boundary point k = (0, 1, 0)", "distance_to_the_next_valence_band_eV": 0.61}, "structure": {"cell": {"a": 7.676, "b": 9.045, "c": 5.858, "beta": 127.29}, "sites": [["Rb", "2a", 0, 0, 0], ["Na", "2b", 0, 0.2277, 0.5], ["Bi", "2a", 0, 0.567, 0], ["Bi", "2b", 0, 0.7606, 0.5], ["O", "4c", 0.2049, 0.6216, 0.477], ["O", "4c", 0.2066, 0.7138, 0.9914]], "relaxed_in": "r²SCAN", "starting_structure": "a calculated one from the Open Quantum Materials Database"}, "ground_state": {"method": "r²SCAN", "program": "dft", "energy_above_hull_meV_per_atom": 40, "magnetic_order": "none"}, "notes_on_the_results": {"notes": ["The remaining notes are on the crystal's structure and ground state.", "Without spin–orbit coupling, a wide gap in r²SCAN of an oxide of Bi is typically within about 10% of the measured edge of absorption."]}, "run_times": {"this_property": ["r²SCAN single point with band energies, 2 runs (8 atoms, 60 k-points): 10 s (bands at 1 k-point) and 26 s (bands at 100 k-points) on 4 vCPUs (Intel Xeon).", "r²SCAN single point with band energies, 4 runs (8 atoms, 60 k-points): from 12 s (bands at 320 k-points) to 19 s (bands at 273 k-points) on 16 vCPUs (Intel Xeon), summing to 60 s.", "BoltzTraP2, band interpolation and Boltzmann transport (8 atoms, 2 bands, 601 irreducible k-points): 8 s on 4 vCPUs (AMD EPYC).", "Together these used 19 vCPU-minutes."]}}